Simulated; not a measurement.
{"formula": "CaPd", "space_group": "Pnma", "property": "Bader charges", "method": {"name": "r²SCAN, with Bader's analysis of the density", "program": "our DFT code", "known_error": "In our tests on over 100 crystals, our DFT code's and VASP's mean charges of an element differed by 0.01 e in the median, and by about 0.3 e at most, in perchlorates, where our DFT code's match a calculation with all the electrons."}, "notes": ["A Bader charge is not an oxidation state: in a salt it's usually smaller, and in an alloy it also counts how the atoms share the space.", "Our own script averages the atoms' charges, and gives any maximum of the density on a bond between two like atoms of a non-metal or metalloid to those atoms.", "Electrons between the atoms, as in an electride, count as an atom's unless the density has a maximum there."], "structure": {"cell": {"a": 7.378, "b": 4.395, "c": 5.719}, "sites": [["Ca", "4c", 0.1821, 0.25, 0.1346], ["Pd", "4c", 0.0352, 0.25, 0.6378]], "relaxed_in": "r²SCAN", "starting_structure": "a calculated one from the Alexandria database"}, "values": {"mean_charges_e": {"Ca": 1.34, "Pd": -1.34}, "mean_basin_volumes_Å3": {"Ca": 14.6, "Pd": 31.7}}, "ground_state": {"method": "r²SCAN", "program": "our DFT code", "energy_above_hull_meV_per_atom": 0, "magnetic_order": "none"}, "run_times": {"this_property": ["Our DFT code, r²SCAN single point with Bader charges (8 atoms, 480 k-points): 40 s on 4 vCPUs (Intel Xeon)."]}}